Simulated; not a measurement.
{"formula": "RbKSn2As2", "space_group": "P3m1", "property": "refractive index and optical absorption", "method": {"name": "r²SCAN+rVV10 by independent particles, moved to HSE06's gap, without excitons, local fields, phonons or spin–orbit coupling", "program": "dft", "known_error": "In our tests on 54 crystals with direct gaps over 1.2 eV, it missed the refractive index measured below the gap by 3% on average, while Abbe numbers were about a quarter too high, and absorption near the edge was often only half the measured."}, "caution": "Some of these results are doubtful; see the notes after them.", "structure": {"cell": {"a": 4.133, "c": 12.972}, "sites": [["Rb", "1a", 0, 0, 0], ["K", "1b", "1/3", "2/3", 0.5003], ["Sn", "1c", "2/3", "1/3", 0.2255], ["Sn", "1c", "2/3", "1/3", 0.7127], ["As", "1a", 0, 0, 0.3268], ["As", "1b", "1/3", "2/3", 0.8137]], "relaxed_in": "r²SCAN+rVV10", "starting_structure": "a calculated one from the Open Quantum Materials Database"}, "values": {"refractive_index_at_long_wavelengths": 3.04, "electronic_permittivity": 9.22, "refractive_index_at_589_nm": 3.69, "refractive_index_at_589_nm_by_polarisation": {"across c": 4.03, "along c": 2.92}, "birefringence_at_long_wavelengths": 0.35, "birefringence_at_589_nm": 1.116, "abbe_number": null, "onset_of_direct_absorption_at_1_per_μm_eV": 1.13, "onset_above_band_gap_eV": 0.28, "onset_of_direct_absorption_at_10_per_μm_eV": 2.18, "direct_absorption_at_589_nm_per_μm": 9.1, "efficiency_of_an_ideal_solar_cell_0.5_μm_thick_by_direct_absorption_percent": 21.7}, "ground_state": {"method": "r²SCAN+rVV10", "program": "dft", "energy_above_hull_meV_per_atom": 0, "magnetic_order": "none"}, "notes_on_the_results": {"notes": ["Every transition is moved up by 0.17 eV, which makes the least direct gap 0.85 eV, as in HSE06. That is also its band gap, to within 0.02 eV.", "The transition across r²SCAN+rVV10's least direct gap, at Γ, is allowed: its Kane energy 2|p|²/m is 1.77 eV, as a mean over polarisations (0.00 across c and 5.3 along c).", "Some polarisation reaches 1 per μm at 0.88 eV, and at 1.66 eV all of them do, a spread of 0.78 eV. By axis, it is first reached at 1.66 eV across c and 0.88 eV along c.", "Up to 8 eV, the mean ε₂, smoothed by 0.1 eV, has peaks of 17 at 3.4 eV, 12 at 4.8 eV and 2.7 at 7.2 eV.", "Light of 589 nm lies above the direct gap, so the index there is the real part of a complex one, which we haven't tested and which can change fast with the wavelength. The mean index rises by 0.0138 from 656 to 486 nm, for an Abbe number of 194.7, which doesn't count, since the crystal absorbs at or near those wavelengths.", "Sunlight (AM1.5G) offers 52.4 mA/cm² above the band gap of 0.84 eV, of which a film 500 nm thick on a mirror, with no reflection at its front, absorbs 42.7. With only the radiative loss of a perfect absorber with that gap, a film's efficiency would be 21.7%.", "The onsets share the error of HSE06's gap. In our tests on 27 semiconductors to which it gave under 1 eV, HSE06 missed the measured gap by 0.2 eV on average.", "The remaining notes are on the crystal's structure and ground state.", "At its size, the gap in r²SCAN+rVV10 is typically 20 to 40% too narrow, by our tests, and can be under half the real one."]}, "run_times": {"this_property": ["HSE06 single point with band energies (6 atoms, 144 k-points, bands at 2 k-points): 96 s on 16 vCPUs (AMD EPYC).", "r²SCAN+rVV10 single point with independent-particle optics (6 atoms, 225 k-points, 72 bands, k·p interpolation between the k-points): 58 s on 4 vCPUs (Intel Xeon).", "r²SCAN+rVV10 single point with independent-particle optics (6 atoms, 225 k-points, 1 k-point for the optics, 11 empty bands): 46 s on 4 vCPUs (Intel Xeon).", "Together these used 33 vCPU-minutes."]}}